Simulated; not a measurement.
{"formula": "NiAl2S4", "space_group": "P4_122", "property": "lattice thermal conductivity", "of": {"temperature_K": 300}, "method": {"name": "the phonons' Boltzmann equation with three-phonon, four-phonon and isotope scattering but none by spins, and wave-like tunnelling between branches, on forces from r²SCAN", "program": "The DFT code, phono3py 4.13 and FourPhonon 1.3, with our own scripts for the force constants", "known_error": "In our test of r²SCAN near 300 K on 44 crystals that are bonded in three dimensions, it lay typically 13% above single crystals' measured values and 50% above polycrystals', and one in ten was off by a factor of 2. None of those was a metal or a magnet, or held hydrogen."}, "notes": ["The conductivity is a mean over directions, for the perfect lattice as it is at 0 K, whether or not that survives to this temperature.", "The force constants were fitted to the forces in 26 randomly displaced supercells, with Born charges found by perturbation theory with PBEsol+U, on the crystal as relaxed in that, with a U of 6.2 eV on Ni.", "The forces are those of the antiferromagnetic state that was calculated, at 0 K. Heat that the spins carry is left out, and so is their scattering of phonons. That scattering would lower the lattice's part, above all where the spins are disordered. In our test at 300 K, MnF₂, MnO and MnTe, and NiO and Fe₂O₃ with a U, came out at 0.7 to 1.4 times their measured conductivities, but Cr₂O₃ at 3.4 times.", "The strongest bonds set the cubic forces' share, which says little of a loosely held atom.", "The carriers' medians are weighted by the heat that each mode carries, and that of the free path needn't be the product of the other two. These medians follow whichever modes still carry the heat, so more scattering can raise them.", "Branches are counted from the lowest at each wavevector.", "The phonons' mesh has 245 wavevectors, and a listed mode's share of the heat is that of all its equivalent wavevectors together. The modes nearest Γ also stand for the longer waves that the mesh misses, so their shares, and those of the lowest frequencies, depend on the mesh.", "Tunnelling between branches is in the conductivity, and is left out of the shares of the heat and of the medians.", "The crystal is taken as perfectly ordered, and any mixing of its elements on one kind of site, as in a solid solution, would usually lower the conductivity, and greatly if their masses differ widely.", "An element's sites are numbered in the order in which the structure lists them.", "The heat capacity and the diffusivity too are the vibrations' alone.", "Wavevectors q are in the reciprocal axes of the conventional cell.", "The remaining notes are on the crystal's structure and ground state.", "r²SCAN can choose the wrong magnetic order, or give one to a crystal that really has none."], "caution": "The crystal's structure or ground state is in some doubt; see the notes after the results.", "values": {"conductivity_W_per_m_K": 13, "conductivity_by_axis_W_per_m_K": {"a": 13, "b": 13, "c": 13}, "isotopically_pure_conductivity_W_per_m_K": 13, "conductivity_in_100_nm_grains_W_per_m_K": 5.4, "conductivity_by_axis_within_one_100_nm_grain_W_per_m_K": {"a": 5.3, "b": 5.3, "c": 5.6}, "frequency_below_which_heat_is_carried_in_100_nm_grains_cm-1": {"50%": 86, "90%": 197}, "percent_of_heat_by_the_lowest_three_branches_in_100_nm_grains": 62, "lattice_thermal_diffusivity_mm2_per_s": 6.2, "isochoric_heat_capacity_MJ_per_m3_K": 2.05, "heat_carriers": {"median_free_path_nm": 160, "median_speed_km_per_s": 4.3, "median_lifetime_ps": 35, "percent_of_heat_capacity_that_carries_half_the_heat": 0.32}, "frequency_below_which_heat_is_carried_cm-1": {"50%": 60, "90%": 117}, "percent_of_heat_by_frequency_cm-1": {"0 to 40": 27, "40 to 60": 23, "60 to 80": 19, "80 to 100": 14, "100 to 120": 7, "120 to 140": 2, "140 to 160": 1, "160 to 180": 1, "180 to 200": 2, "over 200": 4}, "percent_of_heat_by_branch": {"1": 22, "2": 41, "3": 20, "4": 6, "5": 2, "6": 0, "7 to 84": 10}, "modes_that_carry_the_most_heat": [{"branch": 2, "at": "q = (1/7, 0, 0)", "equivalent_wavevectors": 4, "frequency_cm-1": 31, "speed_km_per_s": 4.6, "lifetime_ps": 240, "percent_of_heat": 10.5}, {"branch": 3, "at": "q = (1/7, 0, 0)", "equivalent_wavevectors": 4, "frequency_cm-1": 50, "speed_km_per_s": 7.2, "lifetime_ps": 51, "percent_of_heat": 5.3}, {"branch": 2, "at": "q = (0, 0, 1/5)", "equivalent_wavevectors": 2, "frequency_cm-1": 31, "speed_km_per_s": 4.5, "lifetime_ps": 230, "percent_of_heat": 4.7}, {"branch": 1, "at": "q = (0, 0, 1/5)", "equivalent_wavevectors": 2, "frequency_cm-1": 31, "speed_km_per_s": 4.5, "lifetime_ps": 230, "percent_of_heat": 4.7}, {"branch": 3, "at": "q = (1/7, 0, 1/5)", "equivalent_wavevectors": 8, "frequency_cm-1": 72, "speed_km_per_s": 7.1, "lifetime_ps": 26, "percent_of_heat": 4.7}, {"branch": 1, "at": "q = (1/7, 1/7, 0)", "equivalent_wavevectors": 4, "frequency_cm-1": 44, "speed_km_per_s": 4.4, "lifetime_ps": 120, "percent_of_heat": 3.9}, {"branch": 2, "at": "q = (1/7, 1/7, 0)", "equivalent_wavevectors": 4, "frequency_cm-1": 44, "speed_km_per_s": 4.3, "lifetime_ps": 120, "percent_of_heat": 3.9}, {"branch": 2, "at": "q = (1/7, 1/7, 1/5)", "equivalent_wavevectors": 8, "frequency_cm-1": 54, "speed_km_per_s": 4.4, "lifetime_ps": 63, "percent_of_heat": 3.8}], "heat_capacity_weighted_anharmonic_linewidth_percent_of_frequency": 0.85, "cubic_forces_at_classical_thermal_displacements_percent_of_harmonic": 17, "four_phonon_percent_of_heat_carrying_phonons_scattering": 3, "tunnelling_percent_of_conductivity": 4}, "structure": {"cell": {"a": 7.008, "c": 9.946}, "sites": [["Ni", "4a", 0, 0.2463, 0], ["Al", "4b", 0.5, 0.2421, 0], ["Al", "4c", 0.2505, 0.2505, 0.375], ["S", "8d", 0.0134, 0.2495, 0.7574], ["S", "8d", 0.2509, 0.4825, 0.9919]], "relaxed_in": "r²SCAN", "starting_structure": "a calculated one from the Open Quantum Materials Database"}, "ground_state": {"method": "r²SCAN", "program": "dft", "energy_above_hull_meV_per_atom": 0, "magnetic_order": "antiferromagnetic"}, "notes_on_the_results": {"notes": ["The conductivity would be 3% higher without four-phonon scattering, and unchanged in the relaxation-time approximation.", "Our own correction for the longest sound waves, which phono3py's mesh samples poorly, gives 20% of the conductivity.", "The grains' walls are taken to scatter every phonon. The conductivity in grains includes 0.46 W/(m K) of tunnelling, which was calculated again with the walls' scattering added to the modes' widths. The values by axis within one grain include tunnelling.", "Tunnelling isn't calculated again for the mean values without four-phonon scattering and with one isotope of each element, but is held at 0.45 W/(m K).", "By the fitted force constants, the lowest optical mode at Γ is 111 cm⁻¹, moving the atoms mostly perpendicular to c, with 49% of its kinetic energy on Ni and 41% on S (22% on S1 and 19% on S2); and the lowest mode of the waves that double the cell, at Z, is 73 cm⁻¹, moving the atoms mostly perpendicular to c, with 50% of its kinetic energy on S (26% on S1 and 25% on S2), 29% on Ni and 21% on Al (11% on Al1). A mode can be low because its atoms are heavy, so these shares needn't show which atom is held most loosely.", "A separate calculation of its harmonic spectrum, by frozen waves, found no imaginary mode at its own wavevectors.", "The remaining notes are on the crystal's structure and ground state.", "Without a U, the gap in r²SCAN of a compound with moments on an open d shell can be several times too narrow."]}, "run_times": {"this_property": ["Drawing of randomly displaced supercells: 4 s on 4 vCPUs (Intel Xeon).", "r²SCAN single point, 30 runs (spin-polarised): from 47 s (224 atoms, 2 k-points) to 5.8 min (280 atoms, 4 k-points) on 16 vCPUs, summing to 79 min.", "PBEsol+U single point, 2 runs (56 atoms, spin-polarised): 13 s (3×3×3 k-mesh) and 39 s (54 k-points) on 16 vCPUs (Intel Xeon).", "PBEsol+U relaxation (56 atoms, 3×3×3 k-mesh, spin-polarised, 5 steps): 16 s on 16 vCPUs (AMD EPYC).", "PBEsol+U single point with band energies, 5 runs (56 atoms, 54 k-points, spin-polarised): from 63 s (bands at 15 k-points) to 3.1 min (bands at 19 k-points) on 16 vCPUs (Intel Xeon), summing to 8.1 min.", "PBEsol+U DFPT permittivity and Born charges with their ground state (56 atoms, 3×3×3 k-mesh, further k-points of its own for the field's response, spin-polarised): 3.2 min on 16 vCPUs (Intel Xeon).", "phono3py and FourPhonon, phonon Boltzmann transport with three-phonon scattering and randomly sampled four-phonon processes, after a fit of force constants to given forces (28 atoms, 245 three-phonon q-points): 7.5 min on 16 vCPUs (AMD EPYC).", "Together these used 26 vCPU-hours."]}}